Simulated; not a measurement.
{"formula": "BaMg2Zn9", "space_group": "R-3m", "property": "plasma frequency and Fermi velocity", "method": {"name": "r²SCAN", "program": "The DFT code and BoltzTraP2 26.3.1", "known_error": "In our tests on 28 metals, its plasma frequencies missed the measured ones by 13% in the median and were mostly too high, most of all in the magnets Fe and FeSn, at 1.7 and 2.6 times the measured."}, "notes": ["BoltzTraP2 interpolated the bands from 826 irreducible k-points. The sums over the Fermi surface are at 300 K, without spin–orbit coupling. The plasma frequency is Drude's, unscreened. All electrons are taken to have one mean free path λ, which isn't calculated. Correlations that make electrons heavier are left out."], "values": {"plasma_frequency_eV": 4.6, "rms_fermi_velocity_1e5_m_per_s": 7.48, "resistivity_times_mean_free_path_1e-16_ohm_m2": 18.7, "lowest_plasma_frequency_eV": 3.87, "highest_plasma_frequency_eV": 4.93, "resistivity_times_mean_free_path_along_best_axis_1e-16_ohm_m2": 16.4, "resistivity_times_mean_free_path_along_worst_axis_1e-16_ohm_m2": 26.1}, "structure": {"cell": {"a": 5.409, "c": 25.207}, "sites": [["Ba", "3a", 0, 0, 0], ["Mg", "6c", 0, 0, 0.1442], ["Zn", "3b", 0, 0, 0.5], ["Zn", "6c", 0, 0, 0.3343], ["Zn", "18h", 0.1628, 0.8372, 0.2462]], "relaxed_in": "r²SCAN", "starting_structure": "a calculated one from the Alexandria database"}, "ground_state": {"method": "r²SCAN", "program": "dft", "energy_above_hull_meV_per_atom": 57, "magnetic_order": "none"}, "notes_on_the_results": {"notes": ["The plasma frequency is 4.93 eV in the ab plane and 3.87 along c, with a root mean square of 4.60. On their own k-mesh, these sums have 0.26 states per eV and atom at the Fermi level.", "The resistivity times λ is 16.4 × 10⁻¹⁶ Ω m² in the ab plane and 26.1 along c, with a harmonic mean of 18.7."]}, "run_times": {"this_property": ["r²SCAN single point with band energies (12 atoms, 242 k-points, bands at 48 k-points): 19 s on 4 vCPUs (AMD EPYC).", "r²SCAN single point with band energies, 6 runs (12 atoms, 242 k-points): from 16 s (bands at 132 k-points) to 44 s (bands at 826 k-points) on 16 vCPUs (AMD EPYC), summing to 2.5 min.", "BoltzTraP2, band interpolation and Boltzmann transport, 4 runs (12 atoms): from 5 s (7 bands, 48 irreducible k-points) to 13 s (7 bands, 826 irreducible k-points) on 4 vCPUs (AMD EPYC), summing to 38 s.", "Together these used 45 vCPU-minutes."]}}